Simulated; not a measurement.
{"formula": "GeTe", "space_group": "Fm-3m", "property": "the electronic and static permittivities, Born charges and optical vibrations at Γ", "method": {"name": "the dielectric response, starting from the crystal as relaxed in PBE", "program": "our DFT code", "run_in": "PBE", "as_run": ["Our DFT code calculated the response to a field and the vibrations at Γ by perturbation theory in PBE, for the relaxed crystal."], "by_quantity": ["birefringence: PBE, of the electrons alone, at long wavelengths; in size", "refractive index: PBE, of the electrons alone, at long wavelengths"], "in_general": "Perturbation theory gives the electronic permittivity and, except in most magnets, the Born charges. Where it can't take the ground state's functional, another stands in. Harmonic vibrations give the ions' part. Against measurements, r²SCAN's electronic permittivity was typically 5% off (HSE06's 2%), at worst 31% high or 66% low, and the top frequency 3%. Across 120 crystals, r²SCAN's static permittivity was typically 4% off below 20, and 21% above. Our DFT code gives the electrons' response and force constants. A repeat uses VASP. Our own scripts take slopes where runs give only forces or Berry phases, impose symmetry and sum rules, find the modes, and apply Gonze and Lee's formulas.", "caveats": ["In our tests r²SCAN's ε∞ was 7% above measurement in GaAs, but 29% in Cu₂O, whose band edge has d states.", "At room temperature the crystal is rhombohedral, so a measurement may be of that form and not of this one."]}, "notes": ["Our DFT code calculated the response to a field and the vibrations at Γ by perturbation theory in PBE, for the relaxed crystal."], "caution": "Some of these results are doubtful; see the notes after them.", "structure": {"cell": {"a": 6.014}, "sites": [["Ge", "4a", 0, 0, 0], ["Te", "4b", 0.5, 0.5, 0.5]], "relaxed_in": "PBE", "starting_structure": "a calculated one from the Materials Project"}, "values": {"electronic_permittivity": 76.34, "static_permittivity": null, "refractive_index": 8.737, "birefringence": 0, "lowest_optical_vibration_at_Γ_in_cm⁻¹": -100, "highest_vibration_at_Γ_without_the_longitudinal_shift_in_cm⁻¹": -100, "highest_vibration_at_Γ_with_the_longitudinal_shift_in_cm⁻¹": 113}, "notes_on_the_results": {"notes": ["Electronic permittivity ε∞, with the ions held: 76.34. Well below the gap and above the vibrations, the mean gives a refractive index of 8.737. In PBE, whose gaps are usually too narrow, the least direct gap is only 0.38 eV, so the index and the figures that follow from it may be too large. In our tests r²SCAN's ε∞ was 7% above measurement in GaAs, but 29% in Cu₂O, whose band edge has d states.", "Born charges in e, as means over directions: Ge +9.42, Te −9.42.", "The static permittivity is too unsure to count as a result. A vibration at Γ is imaginary, at 100i cm⁻¹, so in PBE the crystal would distort, unless zero-point motion or heat holds it. The ions' response holds only at a minimum. Moving the atoms along the vibration at 100i cm⁻¹ would lower the space group to I4mm, R3m or Imm2, or further, depending on how its components are combined. From the electrons and the real vibrations alone, the static permittivity would be 76.3.", "Optical vibrations at Γ, without the longitudinal shift, in cm⁻¹: 100i* (×3). Those marked * are infrared-active. With the field that a long polar wave brings, the highest frequency in any direction is 113 cm⁻¹."], "on_the_method": {"caveats": ["In PBE, whose gaps are usually too narrow, the least direct gap is only 0.38 eV, so the index and the figures that follow from it may be too large.", "The static permittivity is too unsure to count as a result. A vibration at Γ is imaginary, at 100i cm⁻¹, so in PBE the crystal would distort, unless zero-point motion or heat holds it."]}}, "run_times": {"this_calculation": ["Our DFT code, PBE DFPT Γ-point phonons, permittivity and Born charges with their ground state (2 atoms, 9×9×9 k-mesh, 16×16×16 non-uniform k-mesh for the field's response in a reduced basis): 76 s on 4 vCPUs (Intel Xeon)."]}}